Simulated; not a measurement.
{"formula": "MgMoO4", "space_group": "P2/c", "property": "the electronic and static permittivities, Born charges and optical vibrations at Γ", "method": {"name": "the dielectric response, starting from the crystal as relaxed in r²SCAN0", "program": "our DFT code", "run_in": "r²SCAN0", "as_run": ["Our DFT code calculated the response to a field and the vibrations at Γ by perturbation theory in r²SCAN0, for the relaxed crystal. The force constants come from a coarser k-mesh than usual, and are corrected by the change that r²SCAN shows between the two."], "by_quantity": ["birefringence: r²SCAN0, of the electrons alone, at long wavelengths; in size", "refractive index: r²SCAN0, of the electrons alone, at long wavelengths"], "in_general": "Perturbation theory gives the electronic permittivity and, except in most magnets, the Born charges. Where it can't take the ground state's functional, another stands in. Harmonic vibrations give the ions' part. Against measurements, r²SCAN's electronic permittivity was typically 5% off (HSE06's 2%), at worst 31% high or 66% low, and the top frequency 3%. Across 120 crystals, r²SCAN's static permittivity was typically 4% off below 20, and 21% above. Our DFT code gives the electrons' response and force constants. A repeat uses VASP. Our own scripts take slopes where runs give only forces or Berry phases, impose symmetry and sum rules, find the modes, and apply Gonze and Lee's formulas.", "caveats": ["This is the dense wolframite form. The usual form is in C2/m, and is calculated apart."]}, "notes": ["Our DFT code calculated the response to a field and the vibrations at Γ by perturbation theory in r²SCAN0, for the relaxed crystal. The force constants come from a coarser k-mesh than usual, and are corrected by the change that r²SCAN shows between the two."], "values": {"electronic_permittivity": 4.03, "static_permittivity": 13.8, "refractive_index": 2.008, "birefringence": 0.209, "lowest_optical_vibration_at_Γ_in_cm⁻¹": 114, "highest_vibration_at_Γ_without_the_longitudinal_shift_in_cm⁻¹": 954, "highest_vibration_at_Γ_with_the_longitudinal_shift_in_cm⁻¹": 978}, "structure": {"cell": {"a": 4.662, "b": 5.656, "c": 4.849, "beta": 90.01}, "sites": [["Mg", "2e", 0, 0.1784, 0.25], ["Mo", "2f", 0.5, 0.69, 0.25], ["O", "4g", 0.2453, 0.1223, 0.598], ["O", "4g", 0.2844, 0.3933, 0.0578]], "relaxed_in": "r²SCAN0", "starting_structure": "a calculated one from the Materials Cloud three-dimensional crystals database, as copied in the data set Massive Atomic Diversity"}, "notes_on_the_results": {"notes": ["Electronic permittivity ε∞, with the ions held: 3.86 along b, and from 3.69 to 4.54 in the plane of a and c, with a mean of 4.03. Well below the gap and above the vibrations, the mean gives a refractive index of 2.008, and the birefringence is 0.209.", "Born charges in e, as means over directions: Mg +2.66 (principal values +2.38, +2.42 and +3.17), Mo +5.81 (principal values +4.58, +5.50 and +7.34), O1 −2.04 (principal values −3.87, −1.24 and −1.01), O2 −2.19 (principal values −3.78, −1.80 and −0.99).", "Static permittivity, with the ions free and the cell held: 10.7 along b, and from 12.0 to 18.7 in the plane of a and c, with a mean of 13.8. Of the 9.81 that the ions add to the mean, 2.84 comes from the vibration at 255 cm⁻¹ (kinetic energy 78% O and 18% Mo), 1.17 from that at 603 cm⁻¹ (82% O and 18% Mo) and 0.92 from that at 189 cm⁻¹ (74% O and 22% Mg). The polar vibrations' mean frequency, weighted by what each adds and taken over inverse squares, is 297 cm⁻¹.", "Optical vibrations at Γ, without the longitudinal shift, run from 114 to 954 cm⁻¹, and number 33. The lowest one's kinetic energy is 78% Mo and 16% O, and the highest one's 92% O. With the field that a long polar wave brings, the highest frequency in any direction is 978 cm⁻¹, and that vibration's kinetic energy is 79% O and 20% Mo."]}, "run_times": {"this_calculation": ["Our DFT code, r²SCAN0 DFPT Γ-point phonons with their ground state (12 atoms, 36 k-points): 8.9 min on 16 vCPUs (Intel Xeon).", "Our DFT code, r²SCAN DFPT Γ-point phonons with their ground state, 2 runs (12 atoms): 6 s (36 k-points) and 9 s (72 k-points) on 16 vCPUs (AMD EPYC).", "Our DFT code, r²SCAN0 single point (12 atoms, 24 k-points): 7 s on 16 vCPUs (AMD EPYC).", "Our DFT code, r²SCAN0 DFPT permittivity and Born charges with their ground state, 2 runs (12 atoms): 76 s (24 k-points) and 3.8 min (72 k-points) on 16 vCPUs (AMD EPYC).", "Together these used 3.8 vCPU-hours."]}}